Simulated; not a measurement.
{"formula": "Li6NBr3", "space_group": "P2_1/c", "property": "Bader charges", "method": {"name": "r²SCAN, with Bader's analysis of the density", "program": "our DFT code", "known_error": "In our tests on over 100 crystals, our DFT code's and VASP's mean charges of an element differed by 0.01 e in the median, and by about 0.3 e at most, in perchlorates, where our DFT code's match a calculation with all the electrons."}, "notes": ["A Bader charge is not an oxidation state: in a salt it's usually smaller, and in an alloy it also counts how the atoms share the space.", "Our own script averages the atoms' charges, and gives any maximum of the density on a bond between two like atoms of a non-metal or metalloid to those atoms.", "The remaining notes are on the crystal's structure and ground state.", "A real form can lie above another if it is made at high pressure or temperature. DFT can also misrank two forms, as r²SCAN puts rutile above anatase, and hcp Co above bcc.", "The gap in r²SCAN is typically 20 to 30% too narrow, by our tests."], "values": {"mean_charges_e": {"Li": 0.89, "N": -2.48, "Br": -0.95}, "mean_basin_volumes_Å3": {"Li": 3.9, "N": 30.6, "Br": 41.2}}, "structure": {"cell": {"a": 6.197, "b": 6.34, "c": 10.933, "beta": 124.35}, "sites": [["Li", "4e", 0.0793, 0.2359, 0.9207], ["Li", "4e", 0.2308, 0.6611, 0.4727], ["Li", "4e", 0.2909, 0.0768, 0.1953], ["N", "2a", 0, 0, 0], ["Br", "2d", 0.5, 0, 0.5], ["Br", "4e", 0.256, 0.0192, 0.7607]], "relaxed_in": "r²SCAN", "starting_structure": "a calculated one from the Materials Project"}, "ground_state": {"method": "r²SCAN", "program": "our DFT code", "energy_above_hull_meV_per_atom": 17, "magnetic_order": "none"}, "notes_on_the_results": {"notes": ["The remaining notes are on the crystal's structure and ground state.", "Another structure of this formula, one from the Materials Project in space group Ibca, lies 9 meV per atom below the crystal."]}, "run_times": {"this_property": ["Our DFT code, r²SCAN single point with Bader charges (20 atoms, 96 k-points): 7 s on 16 vCPUs (AMD EPYC)."]}}